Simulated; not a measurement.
{"formula": "KHgCrCl6", "space_group": "P-31c", "property": "relaxed structure and formation energy", "method": {"name": "r²SCAN+U+rVV10 (U = 1 eV on Cr)", "program": "dft", "known_error": "On oxides and halides with a U in our tests, it missed measured formation enthalpies by 0.03 eV per atom and volumes by 2% on average. Its competing phases and elements may have used any of our builds. Put on one zero, their energies agreed within 0.13 meV per atom in nine of ten, but about one magnetic run in fifty ended in another state."}, "notes": ["A learned potential took the relaxation's first steps, and DFT finished it. No distortion of lower symmetry was looked for, except any that an order of spins or orbitals brings, so the crystal may be unstable against one.", "The values with spin–orbit coupling rest on a further run, with no atom moved and the spins started along c. All the others leave it out.", "The hull is built from a list of measured and predicted phases of these elements, in the same method. Most of those were relaxed by a learned potential and then loosely by DFT, which in a few left the potential's cell as it was.", "The energies of the metals with a U, and of O₂, F₂ and Cl₂, each have a shift that is fitted to measured formation enthalpies.", "The formation energy is relative to bcc K, solid Hg, Cr's fitted energy and Cl₂'s fitted energy.", "Our list of phases has no other structure of this formula, so none was compared.", "Its gap is called direct or indirect in the zone of the magnetic cell, which is twice as large as the crystal's primitive cell and folds its bands.", "In our tests on five chlorides and bromides, the gap in r²SCAN with a U was up to 1.5 eV too narrow.", "r²SCAN+U+rVV10 can choose the wrong magnetic order, or give one to a crystal that really has none."], "values": {"formation_energy_eV_per_atom": -1.373, "energy_above_hull_meV_per_atom": 35, "band_gap_eV": 2.84, "gap_is_direct": false, "least_direct_gap_eV": 2.85, "density_g_per_cm3": 3.42, "volume_Å3_per_atom": 27.23, "magnetic_order": "antiferromagnetic", "kind_of_order_is_decided_in_this_method": true, "net_moment_μB_per_formula_unit": 0.0, "formation_energy_with_spin_orbit_eV_per_atom": -1.368, "band_gap_with_spin_orbit_eV": 2.8, "dimensions_of_bonding": 3, "is_polar": false, "nearest_neighbours_Å": {"Cr–Cl": 2.36, "Hg–Cl": 2.67, "K–Cl": 3.07}, "neighbours": {"K": "6 Cl at 3.07 Å [KCl₆ octahedron, angles 87 to 93°]", "Hg": "6 Cl at 2.67 Å [HgCl₆ octahedron, angles 76 to 95°]", "Cr": "6 Cl at 2.36 Å [CrCl₆ octahedron, angles 88 to 95°]", "Cl": "1 Cr at 2.36 Å, 1 Hg at 2.67 Å (Cr–Cl–Hg 98°) and 1 K at 3.07 Å"}, "shortest_distances_of_other_pairs_Å": {"Hg–Cr": 3.81}, "lowest_mixture_of_other_formulas": [{"formula": "KHgCl3", "space_group": "Pnma", "share_of_atoms": 0.556, "formation_energy_eV_per_atom": -1.391, "structure_is_by_analogy": true}, {"formula": "CrCl3", "space_group": "R-3", "share_of_atoms": 0.444, "formation_energy_eV_per_atom": -1.428, "structure_is_from": "the Materials Project"}], "energy_above_that_mixture_meV_per_atom": 35}, "structure": {"cell": {"a": 6.596, "c": 13.007}, "sites": [["K", "2b", 0, 0, 0], ["Hg", "2c", "1/3", "2/3", 0.25], ["Cr", "2d", "2/3", "1/3", 0.25], ["Cl", "12i", 0.0358, 0.3861, 0.6431]], "relaxed_in": "r²SCAN+U+rVV10 (U = 1 eV on Cr)", "before_relaxation": {"source": "a calculated one from the Alexandria database", "space_group": "P-31c", "cell": {"a": 6.714, "c": 13.503}, "sites": [["K", "2b", 0, 0, 0], ["Hg", "2c", "1/3", "2/3", 0.25], ["Cr", "2d", "2/3", "1/3", 0.25], ["Cl", "12i", 0.0399, 0.3906, 0.6471]]}}, "notes_on_the_results": {"notes": ["Through its 6 Cl, Hg shares edges with 3 Cr. Through its 6 Cl, Cr shares edges with 3 Hg. That count leaves out K.", "Occupations of the d shells' natural orbitals, out of 1 for each spin, with U = 1 eV on Cr: Cr, majority 0.98 × 3, 0.37 × 2 and minority 0.25 × 2, 0.08 × 3."]}, "run_times": {"relaxation_and_ground_state": ["The learned potential PET-OMat, first guess at the structure, which DFT may not use (18 atoms): 7 s on 4 vCPUs (AMD EPYC).", "r²SCAN+U+rVV10 single point, 5 runs (18 atoms): from 8 s (18 k-points, light settings) to 31 s (32 k-points, spin-polarised) on 4 vCPUs, summing to 88 s.", "r²SCAN+U+rVV10 single point, 6 runs (spin-polarised): from 9 s (36 atoms, 9 k-points, light settings) to 63 s (36 atoms, 54 k-points) on 16 vCPUs (Intel Xeon), summing to 2.3 min.", "r²SCAN+U+rVV10 relaxation (18 atoms, 32 k-points, spin-polarised, 7 steps): 23 s on 16 vCPUs (Intel Xeon).", "r²SCAN+U+rVV10 single point with band energies, 4 runs (36 atoms, spin-polarised): from 56 s (54 k-points, bands at 48 k-points) to 2.3 min (54 k-points, bands at 36 k-points) on 16 vCPUs, summing to 5.2 min.", "r²SCAN+U+rVV10+SOC single point with band energies (36 atoms, 12 k-points, bands at 16 k-points): 1.9 min on 16 vCPUs (Intel Xeon).", "Together these used 2.7 vCPU-hours."]}}